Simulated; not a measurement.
{"material": "amorphous Si₀.₇Hf₀.₃O₂ on 4H-SiC", "family": "amorphous insulators on GaN and silicon carbide", "design": {"channel": "4H-SiC", "host": "Si", "guest": "Hf", "share": 0.3, "nitrogen": 0}, "what": "one periodic stack of amorphous Si₀.₇Hf₀.₃O₂ and 4H-SiC(0001), with two interfaces", "formula": "Hf10C120H24O80Si144", "method": "Quenched from the melt with the learned potential PET-MAD, and partly relaxed in r²SCAN with the channel's inner planes held. The barriers use this stack's line-up, HSE06 edges for the channel, and dielectric-dependent PBE0 edges for the vibrating glass. The channel is two mirrored halves, whose backs are capped with hydrogen and face each other across a gap.", "check_against_measurements": {"summary": "Barriers for holes were compared with 18 photoemission values from three groups, mostly of simple oxides on GaN. A change of insulator within one group's values was 0.63 eV off, against 1.03 eV for predicting no change, but among the metal oxides alone it was hardly better than predicting no change. Barriers for electrons failed the same check (1.6 eV off, no better than no change), and oxynitrides, the interface's own dipole and the other properties are unchecked.", "properties": {"barrier for holes": {"bar": "missed, with an error in a change of 0.63 eV, where 0.5 was allowed and predicting no change gives 1.03", "least_change_taken_as_resolved": "0.65 eV"}}, "failed": {"barrier for electrons": "an error in a change of 1.63 eV, against a bar of 0.50 and 1.60 for predicting no change"}}, "known_limit": "Against 12 measured cases on GaN and SiC, ten of this method's conduction edges were within about 0.8 eV, as often high as low. MgO's was about 3 eV too low, and that of an oxide of Al and Ti 1.5 eV too high. So a change in the barrier for electrons between insulators was no better than predicting none.", "caveats": ["By our own rule, a cell is partly crystallised if its cations' strongest Bragg peak is over half a perfect crystal's. Glassy ones have 0.15 to 0.4 of it, and some lie between.", "The hybrid's gaps of these glasses can miss those of real films by about 2 eV either way. Silica's is 9.9 eV against a measured 8.9 (Afanas'ev and Stesmans, 2000), and MgO's barriers on GaN are 2.3 eV for holes and 0.1 for electrons, against a measured 1.2 and 2.8 (Supardan and colleagues, 2019)."], "against_photoemission": "This very pair wasn't compared. In the check's SiO₂ on 4H-SiC, the insulator's conduction edge over the channel's valence edge is 0.13 eV above one group's measured value, and the barrier for holes is 0.88 eV above one group's measured value. This design may miss by another amount.", "quench_ps": 13.8, "partly_crystallised": false, "strongest_bragg_peak_of_the_cations": 0.2, "barriers_ev": {"electrons": 2.288, "holes": 3.021}, "r2scan_gap_at_one_k_point_ev": 3.049, "largest_force_left_ev_angstrom": 0.033, "structure_from_learned_potential": {"lattice_angstrom": [[9.228, 5.328, 0.0], [-9.228, 5.328, 0.0], [0.0, 0.0, 44.91]], "sites_fractional": [["Si", 0.9992, 0.4993, 0.6097], ["Si", 0.1597, 0.8286, 0.6102], ["Si", 0.9983, 0.9979, 0.61], ["Si", 0.1613, 0.3285, 0.6098], ["Si", 0.3282, 0.6671, 0.6103], ["Si", 0.3295, 0.1662, 0.6082], ["Si", 0.4977, 0.5003, 0.6102], ["Si", 0.6612, 0.8297, 0.612], ["Si", 0.4948, 0.9972, 0.6103], ["Si", 0.6602, 0.3286, 0.609], ["Si", 0.8274, 0.6635, 0.611], ["Si", 0.8328, 0.1691, 0.6124], ["C", 0.1628, 0.6653, 0.5952], ["C", 0.3289, 0.9974, 0.5964], ["C", 0.1624, 0.1648, 0.5948], ["C", 0.3286, 0.498, 0.5973], ["C", 0.4981, 0.8321, 0.5969], ["C", 0.4968, 0.333, 0.5955], ["C", 0.664, 0.6673, 0.5963], ["C", 0.8293, 0.9987, 0.5986], ["C", 0.6642, 0.1633, 0.5968], ["C", 0.83, 0.4975, 0.597], ["C", 0.9944, 0.8303, 0.5966], ["C", 0.9975, 0.3319, 0.5963], ["Si", 0.166, 0.6663, 0.5539], ["Si", 0.3325, 0.9992, 0.5542], ["Si", 0.1658, 0.1665, 0.5535], ["Si", 0.3322, 0.4995, 0.5546], ["Si", 0.5001, 0.8331, 0.5545], ["Si", 0.4995, 0.3335, 0.5538], ["Si", 0.6665, 0.6674, 0.5544], ["Si", 0.8322, 0.9996, 0.5551], ["Si", 0.6665, 0.1658, 0.5544], ["Si", 0.8329, 0.4999, 0.5544], ["Si", 0.9988, 0.8327, 0.5544], ["Si", 0.9997, 0.333, 0.5542], ["C", 0.1667, 0.5, 0.5402], ["C", 0.3333, 0.8333, 0.5402], ["C", 0.1667, 1.0, 0.5402], ["C", 0.3333, 0.3333, 0.5402], ["C", 0.5, 0.6667, 0.5402], ["C", 0.5, 0.1667, 0.5402], ["C", 0.6667, 0.5, 0.5402], ["C", 0.8333, 0.8333, 0.5402], ["C", 0.6667, 1.0, 0.5402], ["C", 0.8333, 0.3333, 0.5402], ["C", 0.0, 0.6667, 0.5402], ["C", 0.0, 0.1667, 0.5402], ["Si", 0.1667, 0.5, 0.4981], ["Si", 0.3333, 0.8333, 0.4981], ["Si", 0.1667, 1.0, 0.4981], ["Si", 0.3333, 0.3333, 0.4981], ["Si", 0.5, 0.6667, 0.4981], ["Si", 0.5, 0.1667, 0.4981], ["Si", 0.6667, 0.5, 0.4981], ["Si", 0.8333, 0.8333, 0.4981], ["Si", 0.6667, 1.0, 0.4981], ["Si", 0.8333, 0.3333, 0.4981], ["Si", 0.0, 0.6667, 0.4981], ["Si", 0.0, 0.1667, 0.4981], ["C", 0.1667, 0.6667, 0.484], ["C", 0.3333, 0.0, 0.484], ["C", 0.1667, 0.1667, 0.484], ["C", 0.3333, 0.5, 0.484], ["C", 0.5, 0.8333, 0.484], ["C", 0.5, 0.3333, 0.484], ["C", 0.6667, 0.6667, 0.484], ["C", 0.8333, 0.0, 0.484], ["C", 0.6667, 0.1667, 0.484], ["C", 0.8333, 0.5, 0.484], ["C", 0.0, 0.8333, 0.484], ["C", 0.0, 0.3333, 0.484], ["Si", 0.1667, 0.6667, 0.442], ["Si", 0.3333, 0.0, 0.442], ["Si", 0.1667, 0.1667, 0.442], ["Si", 0.3333, 0.5, 0.442], ["Si", 0.5, 0.8333, 0.442], ["Si", 0.5, 0.3333, 0.442], ["Si", 0.6667, 0.6667, 0.442], ["Si", 0.8333, 0.0, 0.442], ["Si", 0.6667, 0.1667, 0.442], ["Si", 0.8333, 0.5, 0.442], ["Si", 0.0, 0.8333, 0.442], ["Si", 0.0, 0.3333, 0.442], ["C", 1.0, 0.5, 0.4281], ["C", 0.1667, 0.8333, 0.4281], ["C", 0.0, 0.0, 0.4281], ["C", 0.1667, 0.3333, 0.4281], ["C", 0.3333, 0.6667, 0.4281], ["C", 0.3333, 0.1667, 0.4281], ["C", 0.5, 0.5, 0.4281], ["C", 0.6667, 0.8333, 0.4281], ["C", 0.5, 1.0, 0.4281], ["C", 0.6667, 0.3333, 0.4281], ["C", 0.8333, 0.6667, 0.4281], ["C", 0.8333, 0.1667, 0.4281], ["Si", 1.0, 0.5, 0.3859], ["Si", 0.1667, 0.8333, 0.3859], ["Si", 0.0, 0.0, 0.3859], ["Si", 0.1667, 0.3333, 0.3859], ["Si", 0.3333, 0.6667, 0.3859], ["Si", 0.3333, 0.1667, 0.3859], ["Si", 0.5, 0.5, 0.3859], ["Si", 0.6667, 0.8333, 0.3859], ["Si", 0.5, 1.0, 0.3859], ["Si", 0.6667, 0.3333, 0.3859], ["Si", 0.8333, 0.6667, 0.3859], ["Si", 0.8333, 0.1667, 0.3859], ["C", 0.1667, 0.6667, 0.3719], ["C", 0.3333, 0.0, 0.3719], ["C", 0.1667, 0.1667, 0.3719], ["C", 0.3333, 0.5, 0.3719], ["C", 0.5, 0.8333, 0.3719], ["C", 0.5, 0.3333, 0.3719], ["C", 0.6667, 0.6667, 0.3719], ["C", 0.8333, 0.0, 0.3719], ["C", 0.6667, 0.1667, 0.3719], ["C", 0.8333, 0.5, 0.3719], ["C", 0.0, 0.8333, 0.3719], ["C", 0.0, 0.3333, 0.3719], ["H", 0.1667, 0.6667, 0.3481], ["H", 0.3333, 0.0, 0.3481], ["H", 0.1667, 0.1667, 0.3481], ["H", 0.3333, 0.5, 0.3481], ["H", 0.5, 0.8333, 0.3481], ["H", 0.5, 0.3333, 0.3481], ["H", 0.6667, 0.6667, 0.3481], ["H", 0.8333, 0.0, 0.3481], ["H", 0.6667, 0.1667, 0.3481], ["H", 0.8333, 0.5, 0.3481], ["H", 0.0, 0.8333, 0.3481], ["H", 0.0, 0.3333, 0.3481], ["Si", 0.0119, 0.5063, 0.001], ["Si", 0.1705, 0.837, 0.9996], ["Si", 0.0001, 0.003, 0.9985], ["Si", 0.1652, 0.332, 0.0029], ["Si", 0.3405, 0.6725, 0.0018], ["Si", 0.3382, 0.1733, 0.9976], ["Si", 0.4978, 0.5031, 0.9994], ["Si", 0.6692, 0.8451, 0.9988], ["Si", 0.499, 0.0039, 0.0024], ["Si", 0.6811, 0.3381, 0.9978], ["Si", 0.8353, 0.6672, 0.998], ["Si", 0.8292, 0.1657, 0.0017], ["C", 0.1736, 0.6732, 0.0147], ["C", 0.3334, 0.0058, 0.0138], ["C", 0.1697, 0.1666, 0.0135], ["C", 0.3332, 0.5015, 0.0152], ["C", 0.5035, 0.8387, 0.0153], ["C", 0.5085, 0.3388, 0.0112], ["C", 0.6681, 0.6724, 0.0114], ["C", 0.8364, 0.0032, 0.0143], ["C", 0.6665, 0.1702, 0.0152], ["C", 0.8411, 0.5048, 0.0132], ["C", 0.0009, 0.8354, 0.0123], ["C", 0.998, 0.3334, 0.0149], ["Si", 0.1678, 0.6679, 0.0565], ["Si", 0.333, 0.0013, 0.056], ["Si", 0.1673, 0.1658, 0.0558], ["Si", 0.3335, 0.5004, 0.0567], ["Si", 0.5009, 0.8341, 0.0567], ["Si", 0.5018, 0.3341, 0.0549], ["Si", 0.667, 0.668, 0.055], ["Si", 0.8338, 0.0002, 0.0561], ["Si", 0.6665, 0.1678, 0.0566], ["Si", 0.8344, 0.5007, 0.0556], ["Si", 0.9998, 0.8336, 0.0553], ["Si", 0.9991, 0.3332, 0.0566], ["C", 0.1667, 0.5, 0.07], ["C", 0.3333, 0.8333, 0.07], ["C", 0.1667, 1.0, 0.07], ["C", 0.3333, 0.3333, 0.07], ["C", 0.5, 0.6667, 0.07], ["C", 0.5, 0.1667, 0.07], ["C", 0.6667, 0.5, 0.07], ["C", 0.8333, 0.8333, 0.07], ["C", 0.6667, 1.0, 0.07], ["C", 0.8333, 0.3333, 0.07], ["C", 0.0, 0.6667, 0.07], ["C", 0.0, 0.1667, 0.07], ["Si", 0.1667, 0.5, 0.1121], ["Si", 0.3333, 0.8333, 0.1121], ["Si", 0.1667, 1.0, 0.1121], ["Si", 0.3333, 0.3333, 0.1121], ["Si", 0.5, 0.6667, 0.1121], ["Si", 0.5, 0.1667, 0.1121], ["Si", 0.6667, 0.5, 0.1121], ["Si", 0.8333, 0.8333, 0.1121], ["Si", 0.6667, 1.0, 0.1121], ["Si", 0.8333, 0.3333, 0.1121], ["Si", 0.0, 0.6667, 0.1121], ["Si", 0.0, 0.1667, 0.1121], ["C", 0.1667, 0.6667, 0.1262], ["C", 0.3333, 0.0, 0.1262], ["C", 0.1667, 0.1667, 0.1262], ["C", 0.3333, 0.5, 0.1262], ["C", 0.5, 0.8333, 0.1262], ["C", 0.5, 0.3333, 0.1262], ["C", 0.6667, 0.6667, 0.1262], ["C", 0.8333, 0.0, 0.1262], ["C", 0.6667, 0.1667, 0.1262], ["C", 0.8333, 0.5, 0.1262], ["C", 0.0, 0.8333, 0.1262], ["C", 0.0, 0.3333, 0.1262], ["Si", 0.1667, 0.6667, 0.1682], ["Si", 0.3333, 0.0, 0.1682], ["Si", 0.1667, 0.1667, 0.1682], ["Si", 0.3333, 0.5, 0.1682], ["Si", 0.5, 0.8333, 0.1682], ["Si", 0.5, 0.3333, 0.1682], ["Si", 0.6667, 0.6667, 0.1682], ["Si", 0.8333, 0.0, 0.1682], ["Si", 0.6667, 0.1667, 0.1682], ["Si", 0.8333, 0.5, 0.1682], ["Si", 0.0, 0.8333, 0.1682], ["Si", 0.0, 0.3333, 0.1682], ["C", 1.0, 0.5, 0.1821], ["C", 0.1667, 0.8333, 0.1821], ["C", 0.0, 0.0, 0.1821], ["C", 0.1667, 0.3333, 0.1821], ["C", 0.3333, 0.6667, 0.1821], ["C", 0.3333, 0.1667, 0.1821], ["C", 0.5, 0.5, 0.1821], ["C", 0.6667, 0.8333, 0.1821], ["C", 0.5, 1.0, 0.1821], ["C", 0.6667, 0.3333, 0.1821], ["C", 0.8333, 0.6667, 0.1821], ["C", 0.8333, 0.1667, 0.1821], ["Si", 1.0, 0.5, 0.2243], ["Si", 0.1667, 0.8333, 0.2243], ["Si", 0.0, 0.0, 0.2243], ["Si", 0.1667, 0.3333, 0.2243], ["Si", 0.3333, 0.6667, 0.2243], ["Si", 0.3333, 0.1667, 0.2243], ["Si", 0.5, 0.5, 0.2243], ["Si", 0.6667, 0.8333, 0.2243], ["Si", 0.5, 1.0, 0.2243], ["Si", 0.6667, 0.3333, 0.2243], ["Si", 0.8333, 0.6667, 0.2243], ["Si", 0.8333, 0.1667, 0.2243], ["C", 0.1667, 0.6667, 0.2383], ["C", 0.3333, 0.0, 0.2383], ["C", 0.1667, 0.1667, 0.2383], ["C", 0.3333, 0.5, 0.2383], ["C", 0.5, 0.8333, 0.2383], ["C", 0.5, 0.3333, 0.2383], ["C", 0.6667, 0.6667, 0.2383], ["C", 0.8333, 0.0, 0.2383], ["C", 0.6667, 0.1667, 0.2383], ["C", 0.8333, 0.5, 0.2383], ["C", 0.0, 0.8333, 0.2383], ["C", 0.0, 0.3333, 0.2383], ["H", 0.1667, 0.6667, 0.2621], ["H", 0.3333, 0.0, 0.2621], ["H", 0.1667, 0.1667, 0.2621], ["H", 0.3333, 0.5, 0.2621], ["H", 0.5, 0.8333, 0.2621], ["H", 0.5, 0.3333, 0.2621], ["H", 0.6667, 0.6667, 0.2621], ["H", 0.8333, 0.0, 0.2621], ["H", 0.6667, 0.1667, 0.2621], ["H", 0.8333, 0.5, 0.2621], ["H", 0.0, 0.8333, 0.2621], ["H", 0.0, 0.3333, 0.2621], ["O", 0.0287, 0.0784, 0.7893], ["Si", 0.3236, 0.1776, 0.9248], ["O", 0.1569, 0.125, 0.9171], ["O", 0.3182, 0.8496, 0.6958], ["Si", 0.4079, 0.5841, 0.9423], ["O", 0.0497, 0.5111, 0.9651], ["O", 0.249, 0.5004, 0.9252], ["Si", 0.8972, 0.0197, 0.8135], ["O", 0.6533, 0.8182, 0.65], ["O", 0.1458, 0.8101, 0.646], ["O", 0.1287, 0.6536, 0.7949], ["O", 0.3488, 0.4202, 0.7279], ["Hf", 0.5657, 0.9986, 0.8034], ["O", 0.927, 0.8448, 0.9143], ["Si", 0.1416, 0.6901, 0.8745], ["O", 0.0343, 0.3478, 0.7731], ["O", 0.7979, 0.4171, 0.8503], ["Si", 0.0898, 0.9885, 0.7702], ["O", 0.596, 0.1454, 0.8344], ["O", 0.4956, 0.6653, 0.6962], ["O", 0.2381, 0.1018, 0.7544], ["O", 0.6795, 0.135, 0.9211], ["Si", 0.8885, 0.3905, 0.8755], ["Si", 0.6314, 0.0007, 0.9455], ["O", 0.8164, 0.4101, 0.7503], ["O", 0.4255, 0.3306, 0.9078], ["O", 0.1002, 0.8836, 0.7947], ["Hf", 0.9862, 0.3381, 0.6788], ["O", 0.9332, 0.238, 0.7157], ["O", 0.8011, 0.845, 0.8094], ["O", 0.7963, 0.9869, 0.7459], ["Si", 0.7978, 0.286, 0.9362], ["O", 0.5331, 0.3094, 0.7483], ["O", 0.976, 0.889, 0.7438], ["O", 0.8011, 0.0914, 0.8029], ["O", 0.7897, 0.5912, 0.7105], ["Si", 0.463, 0.9767, 0.6821], ["O", 0.946, 0.0593, 0.8481], ["O", 0.6855, 0.9441, 0.8703], ["O", 0.699, 0.7121, 0.7571], ["O", 0.0119, 0.4999, 0.6464], ["Hf", 0.859, 0.6413, 0.9191], ["O", 0.3514, 0.049, 0.9135], ["O", 0.1428, 0.7798, 0.8456], ["O", 0.2846, 0.4839, 0.8138], ["O", 0.66, 0.3727, 0.801], ["O", 0.6649, 0.8789, 0.963], ["Si", 0.8493, 0.0747, 0.8748], ["Hf", 0.6608, 0.5968, 0.6778], ["O", 0.8692, 0.2339, 0.8711], ["Si", 0.8121, 0.8509, 0.7371], ["O", 0.0555, 0.5165, 0.8704], ["Si", 0.8492, 0.4843, 0.7168], ["Si", 0.6416, 0.3128, 0.835], ["O", 0.1445, 0.295, 0.6474], ["O", 0.5085, 0.5096, 0.6458], ["O", 0.1517, 0.3252, 0.967], ["O", 0.7226, 0.3436, 0.9617], ["Si", 0.6073, 0.2878, 0.6795], ["O", 0.8488, 0.1905, 0.6485], ["Si", 0.1847, 0.81, 0.8099], ["Hf", 0.1722, 0.6784, 0.6734], ["O", 0.4874, 0.9951, 0.6466], ["Si", 0.6553, 0.7451, 0.7898], ["O", 0.0792, 0.7198, 0.9057], ["Hf", 0.8581, 0.1875, 0.7572], ["Hf", 0.3041, 0.8616, 0.928], ["O", 0.3127, 0.1694, 0.6445], ["Si", 0.9923, 0.0073, 0.926], ["Si", 0.4345, 0.5813, 0.8306], ["O", 0.498, 0.002, 0.9658], ["O", 0.8115, 0.6532, 0.6473], ["O", 0.2071, 0.4986, 0.6896], ["O", 0.306, 0.7545, 0.8873], ["O", 0.6483, 0.1555, 0.7692], ["O", 0.452, 0.7362, 0.84], ["O", 0.3437, 0.1846, 0.9612], ["O", 0.0224, 0.0145, 0.6464], ["O", 0.5379, 0.3823, 0.6911], ["Si", 0.5265, 0.4392, 0.8811], ["O", 0.7669, 0.3402, 0.694], ["O", 0.4682, 0.5021, 0.9636], ["Si", 0.6573, 0.3166, 0.7679], ["O", 0.3612, 0.6788, 0.9652], ["O", 0.3076, 0.6271, 0.7422], ["O", 0.5613, 0.8242, 0.786], ["O", 0.8258, 0.415, 0.9084], ["O", 0.8307, 0.6491, 0.962], ["Si", 0.6223, 0.8302, 0.6852], ["O", 0.1874, 0.1602, 0.6943], ["O", 0.3553, 0.9152, 0.8042], ["O", 0.455, 0.5309, 0.8647], ["O", 0.6852, 0.5555, 0.8933], ["O", 0.5633, 0.5968, 0.8088], ["O", 0.183, 0.8357, 0.9637], ["O", 0.0118, 0.5453, 0.7049], ["O", 0.4873, 0.1321, 0.6938], ["O", 0.7954, 0.1502, 0.9656], ["O", 0.8943, 0.0596, 0.9085], ["Hf", 0.2002, 0.5322, 0.7796], ["O", 0.3221, 0.6818, 0.6459], ["Si", 0.1048, 0.4161, 0.9454], ["Si", 0.1669, 0.1558, 0.6597], ["Si", 0.3356, 0.5516, 0.7141], ["O", 0.9873, 0.0053, 0.9625], ["O", 0.7582, 0.8202, 0.7009], ["O", 0.5056, 0.8849, 0.9212], ["O", 0.6409, 0.3109, 0.645], ["Hf", 0.5089, 0.7717, 0.8834], ["O", 0.5982, 0.9595, 0.6948], ["Hf", 0.3564, 0.2436, 0.7237], ["O", 0.5244, 0.6573, 0.9169], ["O", 0.5272, 0.3388, 0.854], ["O", 0.9624, 0.3153, 0.9275]]}, "structure_after_r2scan": {"lattice_angstrom": [[9.228, 5.328, 0.0], [-9.228, 5.328, 0.0], [0.0, 0.0, 44.91]], "sites_fractional": [["Si", 0.0002, 0.4976, 0.6097], ["Si", 0.1606, 0.8273, 0.6103], ["Si", 0.9995, 0.9969, 0.6101], ["Si", 0.1627, 0.3271, 0.6096], ["Si", 0.3293, 0.6657, 0.6104], ["Si", 0.3308, 0.1649, 0.6081], ["Si", 0.4989, 0.4989, 0.6104], ["Si", 0.6629, 0.8287, 0.612], ["Si", 0.4956, 0.9959, 0.6103], ["Si", 0.6606, 0.3267, 0.609], ["Si", 0.8283, 0.6617, 0.611], ["Si", 0.8337, 0.1677, 0.6122], ["C", 0.1638, 0.6641, 0.5953], ["C", 0.3299, 0.9963, 0.5965], ["C", 0.1636, 0.1635, 0.5947], ["C", 0.3298, 0.4969, 0.5974], ["C", 0.4993, 0.8311, 0.597], ["C", 0.4978, 0.3319, 0.5955], ["C", 0.665, 0.6662, 0.5964], ["C", 0.8305, 0.9975, 0.5986], ["C", 0.6646, 0.1619, 0.5967], ["C", 0.8306, 0.4957, 0.5971], ["C", 0.9952, 0.8291, 0.5967], ["C", 0.9987, 0.3307, 0.5962], ["Si", 0.1661, 0.6661, 0.5539], ["Si", 0.3326, 0.999, 0.5542], ["Si", 0.1659, 0.1662, 0.5535], ["Si", 0.3324, 0.4993, 0.5546], ["Si", 0.5003, 0.8329, 0.5546], ["Si", 0.4996, 0.3334, 0.5539], ["Si", 0.6666, 0.6672, 0.5545], ["Si", 0.8324, 0.9993, 0.5551], ["Si", 0.6665, 0.1655, 0.5544], ["Si", 0.833, 0.4995, 0.5545], ["Si", 0.9988, 0.8323, 0.5544], ["Si", 0.9999, 0.3329, 0.5542], ["C", 0.1667, 0.5, 0.5402], ["C", 0.3333, 0.8333, 0.5402], ["C", 0.1667, 1.0, 0.5402], ["C", 0.3333, 0.3333, 0.5402], ["C", 0.5, 0.6667, 0.5402], ["C", 0.5, 0.1667, 0.5402], ["C", 0.6667, 0.5, 0.5402], ["C", 0.8333, 0.8333, 0.5402], ["C", 0.6667, 1.0, 0.5402], ["C", 0.8333, 0.3333, 0.5402], ["C", 0.0, 0.6667, 0.5402], ["C", 0.0, 0.1667, 0.5402], ["Si", 0.1667, 0.5, 0.4981], ["Si", 0.3333, 0.8333, 0.4981], ["Si", 0.1667, 1.0, 0.4981], ["Si", 0.3333, 0.3333, 0.4981], ["Si", 0.5, 0.6667, 0.4981], ["Si", 0.5, 0.1667, 0.4981], ["Si", 0.6667, 0.5, 0.4981], ["Si", 0.8333, 0.8333, 0.4981], ["Si", 0.6667, 1.0, 0.4981], ["Si", 0.8333, 0.3333, 0.4981], ["Si", 0.0, 0.6667, 0.4981], ["Si", 0.0, 0.1667, 0.4981], ["C", 0.1667, 0.6667, 0.484], ["C", 0.3333, 0.0, 0.484], ["C", 0.1667, 0.1667, 0.484], ["C", 0.3333, 0.5, 0.484], ["C", 0.5, 0.8333, 0.484], ["C", 0.5, 0.3333, 0.484], ["C", 0.6667, 0.6667, 0.484], ["C", 0.8333, 0.0, 0.484], ["C", 0.6667, 0.1667, 0.484], ["C", 0.8333, 0.5, 0.484], ["C", 0.0, 0.8333, 0.484], ["C", 0.0, 0.3333, 0.484], ["Si", 0.1667, 0.6667, 0.442], ["Si", 0.3333, 0.0, 0.442], ["Si", 0.1667, 0.1667, 0.442], ["Si", 0.3333, 0.5, 0.442], ["Si", 0.5, 0.8333, 0.442], ["Si", 0.5, 0.3333, 0.442], ["Si", 0.6667, 0.6667, 0.442], ["Si", 0.8333, 0.0, 0.442], ["Si", 0.6667, 0.1667, 0.442], ["Si", 0.8333, 0.5, 0.442], ["Si", 0.0, 0.8333, 0.442], ["Si", 0.0, 0.3333, 0.442], ["C", 1.0, 0.5, 0.4281], ["C", 0.1667, 0.8333, 0.4281], ["C", 0.0, 0.0, 0.4281], ["C", 0.1667, 0.3333, 0.4281], ["C", 0.3333, 0.6667, 0.4281], ["C", 0.3333, 0.1667, 0.4281], ["C", 0.5, 0.5, 0.4281], ["C", 0.6667, 0.8333, 0.4281], ["C", 0.5, 1.0, 0.4281], ["C", 0.6667, 0.3333, 0.4281], ["C", 0.8333, 0.6667, 0.4281], ["C", 0.8333, 0.1667, 0.4281], ["Si", 1.0, 0.5, 0.3859], ["Si", 0.1667, 0.8333, 0.3859], ["Si", 0.0, 0.0, 0.3859], ["Si", 0.1667, 0.3333, 0.3859], ["Si", 0.3333, 0.6667, 0.3859], ["Si", 0.3333, 0.1667, 0.3859], ["Si", 0.5, 0.5, 0.3859], ["Si", 0.6667, 0.8333, 0.3859], ["Si", 0.5, 1.0, 0.3859], ["Si", 0.6667, 0.3333, 0.3859], ["Si", 0.8333, 0.6667, 0.3859], ["Si", 0.8333, 0.1667, 0.3859], ["C", 0.1667, 0.6667, 0.3719], ["C", 0.3333, 0.0, 0.3719], ["C", 0.1667, 0.1667, 0.3719], ["C", 0.3333, 0.5, 0.3719], ["C", 0.5, 0.8333, 0.3719], ["C", 0.5, 0.3333, 0.3719], ["C", 0.6667, 0.6667, 0.3719], ["C", 0.8333, 0.0, 0.3719], ["C", 0.6667, 0.1667, 0.3719], ["C", 0.8333, 0.5, 0.3719], ["C", 0.0, 0.8333, 0.3719], ["C", 0.0, 0.3333, 0.3719], ["H", 0.1667, 0.6667, 0.3481], ["H", 0.3333, 0.0, 0.3481], ["H", 0.1667, 0.1667, 0.3481], ["H", 0.3333, 0.5, 0.3481], ["H", 0.5, 0.8333, 0.3481], ["H", 0.5, 0.3333, 0.3481], ["H", 0.6667, 0.6667, 0.3481], ["H", 0.8333, 0.0, 0.3481], ["H", 0.6667, 0.1667, 0.3481], ["H", 0.8333, 0.5, 0.3481], ["H", 0.0, 0.8333, 0.3481], ["H", 0.0, 0.3333, 0.3481], ["Si", 0.0111, 0.5045, 0.0008], ["Si", 0.1697, 0.8353, 0.9995], ["Si", 0.9994, 0.0015, 0.9986], ["Si", 0.1652, 0.3309, 0.0028], ["Si", 0.3398, 0.6713, 0.0017], ["Si", 0.3371, 0.1713, 0.9979], ["Si", 0.4975, 0.5019, 0.9994], ["Si", 0.6688, 0.8434, 0.9989], ["Si", 0.4984, 0.002, 0.0021], ["Si", 0.6805, 0.3371, 0.9977], ["Si", 0.835, 0.6662, 0.9983], ["Si", 0.8291, 0.1644, 0.0017], ["C", 0.1727, 0.6714, 0.0145], ["C", 0.3332, 0.0043, 0.0137], ["C", 0.1689, 0.1655, 0.0135], ["C", 0.333, 0.5007, 0.0151], ["C", 0.5028, 0.8373, 0.0152], ["C", 0.5077, 0.3376, 0.011], ["C", 0.6677, 0.671, 0.0115], ["C", 0.8361, 0.0021, 0.0143], ["C", 0.6658, 0.1686, 0.0149], ["C", 0.8407, 0.5035, 0.0132], ["C", 0.0008, 0.8346, 0.0123], ["C", 0.9979, 0.3323, 0.0148], ["Si", 0.1677, 0.6676, 0.0563], ["Si", 0.3329, 0.001, 0.0558], ["Si", 0.167, 0.1655, 0.0558], ["Si", 0.3334, 0.5003, 0.0566], ["Si", 0.5007, 0.8339, 0.0566], ["Si", 0.5018, 0.3339, 0.0549], ["Si", 0.6669, 0.6679, 0.055], ["Si", 0.8337, 1.0, 0.0561], ["Si", 0.6662, 0.1674, 0.0564], ["Si", 0.8345, 0.5004, 0.0555], ["Si", 0.9999, 0.8335, 0.0552], ["Si", 0.9988, 0.3328, 0.0565], ["C", 0.1667, 0.5, 0.07], ["C", 0.3333, 0.8333, 0.07], ["C", 0.1667, 1.0, 0.07], ["C", 0.3333, 0.3333, 0.07], ["C", 0.5, 0.6667, 0.07], ["C", 0.5, 0.1667, 0.07], ["C", 0.6667, 0.5, 0.07], ["C", 0.8333, 0.8333, 0.07], ["C", 0.6667, 1.0, 0.07], ["C", 0.8333, 0.3333, 0.07], ["C", 0.0, 0.6667, 0.07], ["C", 0.0, 0.1667, 0.07], ["Si", 0.1667, 0.5, 0.1121], ["Si", 0.3333, 0.8333, 0.1121], ["Si", 0.1667, 1.0, 0.1121], ["Si", 0.3333, 0.3333, 0.1121], ["Si", 0.5, 0.6667, 0.1121], ["Si", 0.5, 0.1667, 0.1121], ["Si", 0.6667, 0.5, 0.1121], ["Si", 0.8333, 0.8333, 0.1121], ["Si", 0.6667, 1.0, 0.1121], ["Si", 0.8333, 0.3333, 0.1121], ["Si", 0.0, 0.6667, 0.1121], ["Si", 0.0, 0.1667, 0.1121], ["C", 0.1667, 0.6667, 0.1262], ["C", 0.3333, 0.0, 0.1262], ["C", 0.1667, 0.1667, 0.1262], ["C", 0.3333, 0.5, 0.1262], ["C", 0.5, 0.8333, 0.1262], ["C", 0.5, 0.3333, 0.1262], ["C", 0.6667, 0.6667, 0.1262], ["C", 0.8333, 0.0, 0.1262], ["C", 0.6667, 0.1667, 0.1262], ["C", 0.8333, 0.5, 0.1262], ["C", 0.0, 0.8333, 0.1262], ["C", 0.0, 0.3333, 0.1262], ["Si", 0.1667, 0.6667, 0.1682], ["Si", 0.3333, 0.0, 0.1682], ["Si", 0.1667, 0.1667, 0.1682], ["Si", 0.3333, 0.5, 0.1682], ["Si", 0.5, 0.8333, 0.1682], ["Si", 0.5, 0.3333, 0.1682], ["Si", 0.6667, 0.6667, 0.1682], ["Si", 0.8333, 0.0, 0.1682], ["Si", 0.6667, 0.1667, 0.1682], ["Si", 0.8333, 0.5, 0.1682], ["Si", 0.0, 0.8333, 0.1682], ["Si", 0.0, 0.3333, 0.1682], ["C", 1.0, 0.5, 0.1821], ["C", 0.1667, 0.8333, 0.1821], ["C", 0.0, 0.0, 0.1821], ["C", 0.1667, 0.3333, 0.1821], ["C", 0.3333, 0.6667, 0.1821], ["C", 0.3333, 0.1667, 0.1821], ["C", 0.5, 0.5, 0.1821], ["C", 0.6667, 0.8333, 0.1821], ["C", 0.5, 1.0, 0.1821], ["C", 0.6667, 0.3333, 0.1821], ["C", 0.8333, 0.6667, 0.1821], ["C", 0.8333, 0.1667, 0.1821], ["Si", 1.0, 0.5, 0.2243], ["Si", 0.1667, 0.8333, 0.2243], ["Si", 0.0, 0.0, 0.2243], ["Si", 0.1667, 0.3333, 0.2243], ["Si", 0.3333, 0.6667, 0.2243], ["Si", 0.3333, 0.1667, 0.2243], ["Si", 0.5, 0.5, 0.2243], ["Si", 0.6667, 0.8333, 0.2243], ["Si", 0.5, 1.0, 0.2243], ["Si", 0.6667, 0.3333, 0.2243], ["Si", 0.8333, 0.6667, 0.2243], ["Si", 0.8333, 0.1667, 0.2243], ["C", 0.1667, 0.6667, 0.2383], ["C", 0.3333, 0.0, 0.2383], ["C", 0.1667, 0.1667, 0.2383], ["C", 0.3333, 0.5, 0.2383], ["C", 0.5, 0.8333, 0.2383], ["C", 0.5, 0.3333, 0.2383], ["C", 0.6667, 0.6667, 0.2383], ["C", 0.8333, 0.0, 0.2383], ["C", 0.6667, 0.1667, 0.2383], ["C", 0.8333, 0.5, 0.2383], ["C", 0.0, 0.8333, 0.2383], ["C", 0.0, 0.3333, 0.2383], ["H", 0.1667, 0.6667, 0.2621], ["H", 0.3333, 0.0, 0.2621], ["H", 0.1667, 0.1667, 0.2621], ["H", 0.3333, 0.5, 0.2621], ["H", 0.5, 0.8333, 0.2621], ["H", 0.5, 0.3333, 0.2621], ["H", 0.6667, 0.6667, 0.2621], ["H", 0.8333, 0.0, 0.2621], ["H", 0.6667, 0.1667, 0.2621], ["H", 0.8333, 0.5, 0.2621], ["H", 0.0, 0.8333, 0.2621], ["H", 0.0, 0.3333, 0.2621], ["O", 0.0479, 0.0723, 0.7911], ["Si", 0.3209, 0.171, 0.9253], ["O", 0.1554, 0.1238, 0.9172], ["O", 0.3201, 0.8475, 0.696], ["Si", 0.4088, 0.5834, 0.9422], ["O", 0.0483, 0.5069, 0.9646], ["O", 0.2501, 0.4983, 0.925], ["Si", 0.9118, 0.0204, 0.8138], ["O", 0.6579, 0.8173, 0.6502], ["O", 0.1479, 0.8089, 0.6461], ["O", 0.153, 0.6465, 0.7967], ["O", 0.3528, 0.4167, 0.7281], ["Hf", 0.5793, 0.0008, 0.8048], ["O", 0.9344, 0.8414, 0.9142], ["Si", 0.1473, 0.685, 0.8749], ["O", 0.048, 0.3432, 0.7714], ["O", 0.8123, 0.4207, 0.8502], ["Si", 0.1005, 0.9805, 0.7704], ["O", 0.6132, 0.1494, 0.8352], ["O", 0.5015, 0.6636, 0.6962], ["O", 0.2468, 0.0947, 0.7538], ["O", 0.6805, 0.1347, 0.921], ["Si", 0.8976, 0.3881, 0.8758], ["Si", 0.6336, 0.9994, 0.9453], ["O", 0.8214, 0.4036, 0.7502], ["O", 0.4276, 0.323, 0.9084], ["O", 0.1126, 0.8684, 0.7926], ["Hf", 0.991, 0.3355, 0.6779], ["O", 0.9337, 0.2355, 0.7147], ["O", 0.8151, 0.8459, 0.8097], ["O", 0.8089, 0.9905, 0.7462], ["Si", 0.8005, 0.2836, 0.9364], ["O", 0.5393, 0.307, 0.7483], ["O", 0.9825, 0.8854, 0.744], ["O", 0.8176, 0.0937, 0.8024], ["O", 0.7905, 0.5865, 0.7109], ["Si", 0.465, 0.9739, 0.6822], ["O", 0.9539, 0.0573, 0.8487], ["O", 0.6864, 0.9412, 0.8673], ["O", 0.7055, 0.714, 0.7577], ["O", 0.0145, 0.4979, 0.6464], ["Hf", 0.8647, 0.6379, 0.92], ["O", 0.3455, 0.0399, 0.9142], ["O", 0.1466, 0.7726, 0.8458], ["O", 0.3002, 0.4648, 0.8122], ["O", 0.6681, 0.3724, 0.8013], ["O", 0.6647, 0.877, 0.963], ["Si", 0.8505, 0.0692, 0.8743], ["Hf", 0.6634, 0.595, 0.6778], ["O", 0.8741, 0.2301, 0.8712], ["Si", 0.8197, 0.8515, 0.7376], ["O", 0.0662, 0.5112, 0.8711], ["Si", 0.8515, 0.4802, 0.7167], ["Si", 0.6548, 0.3154, 0.8356], ["O", 0.1471, 0.2935, 0.6474], ["O", 0.5108, 0.5085, 0.646], ["O", 0.1531, 0.3238, 0.9669], ["O", 0.7248, 0.3429, 0.9616], ["Si", 0.6084, 0.2853, 0.6795], ["O", 0.8497, 0.1885, 0.6482], ["Si", 0.1981, 0.8031, 0.8106], ["Hf", 0.1738, 0.6772, 0.6733], ["O", 0.489, 0.9925, 0.6468], ["Si", 0.667, 0.7451, 0.7912], ["O", 0.0827, 0.7124, 0.906], ["Hf", 0.8648, 0.1906, 0.7566], ["Hf", 0.3085, 0.8565, 0.929], ["O", 0.3154, 0.1691, 0.6444], ["Si", 0.9914, 0.0026, 0.9261], ["Si", 0.4413, 0.5688, 0.8312], ["O", 0.4968, 0.9974, 0.9653], ["O", 0.8135, 0.6502, 0.6474], ["O", 0.2122, 0.4975, 0.6899], ["O", 0.3119, 0.7533, 0.8877], ["O", 0.653, 0.1527, 0.77], ["O", 0.4428, 0.7165, 0.8405], ["O", 0.3411, 0.1799, 0.9615], ["O", 0.0256, 0.0136, 0.6465], ["O", 0.5396, 0.3803, 0.6909], ["Si", 0.532, 0.4323, 0.8823], ["O", 0.7666, 0.3368, 0.6941], ["O", 0.4686, 0.5018, 0.9635], ["Si", 0.6622, 0.3135, 0.7683], ["O", 0.361, 0.6792, 0.9646], ["O", 0.3192, 0.628, 0.7424], ["O", 0.5725, 0.8239, 0.7882], ["O", 0.8327, 0.4132, 0.9084], ["O", 0.8316, 0.6485, 0.9623], ["Si", 0.6279, 0.8298, 0.6854], ["O", 0.1921, 0.1604, 0.6944], ["O", 0.369, 0.9157, 0.807], ["O", 0.4604, 0.5212, 0.8654], ["O", 0.6884, 0.5506, 0.8952], ["O", 0.5796, 0.5983, 0.8107], ["O", 0.1817, 0.832, 0.9635], ["O", 0.0135, 0.5415, 0.7046], ["O", 0.4881, 0.1296, 0.6938], ["O", 0.7952, 0.1482, 0.9654], ["O", 0.8865, 0.0465, 0.9084], ["Hf", 0.2169, 0.5235, 0.7795], ["O", 0.3231, 0.6794, 0.646], ["Si", 0.1057, 0.413, 0.9451], ["Si", 0.17, 0.1543, 0.6597], ["Si", 0.3415, 0.5496, 0.7141], ["O", 0.9848, 0.0014, 0.9624], ["O", 0.7638, 0.821, 0.7015], ["O", 0.5122, 0.8852, 0.9203], ["O", 0.6412, 0.3075, 0.645], ["Hf", 0.5117, 0.7684, 0.8828], ["O", 0.6003, 0.957, 0.6949], ["Hf", 0.3615, 0.2403, 0.7236], ["O", 0.5251, 0.6555, 0.9167], ["O", 0.5392, 0.3362, 0.8551], ["O", 0.9642, 0.3089, 0.9273]]}, "definitions": "The barrier for holes is the channel's valence edge less the insulator's, and that for electrons is the insulator's conduction edge less the channel's. By our own rule, the glass's valence edge passes over one filled level for every 20 anions, which in oxides usually puts it 0.2 to 0.7 eV under the highest, and with nitrogen can put it further. Its conduction edge passes over up to as many empty levels that are spread over fewer than ten atoms.", "run_times": ["r²SCAN and HSE06 on the channel's crystal (8 atoms): 8 s on 16 vCPUs (Intel Xeon).", "melt, quench and vibrations of the glass with PET-MAD, 6 runs (111 atoms): 2,100 to 2,562 s each on 4 vCPUs (AMD EPYC).", "r²SCAN relaxation of the glass in the DFT code, 6 runs (111 atoms): 136 to 384 s each on 16 vCPUs (AMD EPYC, Intel Xeon).", "levels of the glass in the DFT code, once with HSE06 and twice with dielectric-dependent PBE0, 6 runs (111 atoms): 381 to 595 s each on 16 vCPUs (AMD EPYC, Intel Xeon).", "melt and quench of the insulator on the channel with PET-MAD, 10 runs (282 atoms): 1,130 to 2,326 s each on 16 vCPUs (AMD EPYC).", "r²SCAN relaxation of the stack in the DFT code, 10 runs (378 atoms): 210 to 433 s each on 16 vCPUs (AMD EPYC, Intel Xeon)."]}